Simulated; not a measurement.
{"conductor": "NiAl (CsCl type)", "boundary": "Σ29 (520)[001] symmetric tilt boundary", "disorientation_deg": 43.6, "series": ["The resistance of grain boundaries in NiAl (CsCl type): symmetric tilt about [001]", "The resistance of the Σ29 (520)[001] symmetric tilt boundary in cubic conductors"], "method": "Landauer transmission at zero bias between two semi-infinite perfect crystals, from plane-wave PAW DFT in our DFT code, in r²SCAN, PBEsol and LAK (the meta-GGA of Lebeda, Aschebrock and Kümmel), all on one structure. The junction's potential comes from a slab of 206 atoms, with about 15 Å or more of each crystal, k-points that span 38 Å or more, a Gaussian smearing of 0.1 eV and no search for lower electronic states. The program then solved that slab again with Fermi–Dirac occupations at 300 K, on k-points that it chose for an error of 1% in the resistance (90 inequivalent ones in r²SCAN, where the table of runs counts the first run's). Each crystal's potential comes from a bulk run of its own. The plane waves fade out smoothly around 480 eV in r²SCAN, 360 eV in PBEsol and 570 eV in LAK. The conductance per area, G, is averaged over the electrons' energies at 300 K, with the atoms at rest, and is summed over 435 inequivalent k-points in r²SCAN, which the program refined. With G₁ and G₂ the perfect crystals' ballistic conductances, the specific resistance is 1/G − (1/G₁ + 1/G₂)/2, a formula that takes the arriving electrons' directions to be randomised. 1 fΩ m² is 10⁻¹⁵ Ω m².", "structure_found_by": "The clean boundary is flat, ordered and at 0 K. 460 trials on interatomic potentials, ranked by the learned potential PET-MAD, proposed its forms, at the crystal's own composition. r²SCAN relaxed the best in a periodic bicrystal, whose boundaries are about 13 Å apart, and this is the lowest that ended soundly, or the simplest that ties with it. It was then set between two perfect crystals at r²SCAN's lattice, which were held at the offset of that bicrystal's grains, and r²SCAN relaxed the 25 Å between them again, in a slab with about 7 Å or more of each.", "tests": "On 15 ordered grain boundaries in 11 conductors, 25 Å of each crystal in the slab changed the resistance by at most 0.5%. Relaxing a region about 10 Å thicker around each of those boundaries changed its resistance by at most 2%. As a second code, SIESTA with TBtrans repeated 200 of our smaller ordered boundaries in PBEsol, on the same structures and by the same formula. Of those, 95 had a guest, and 183 were drawn at random. It gave no result on 2 more. Our DFT code's whole resistance differed from SIESTA's by a median 1.3%, and by at most 20%.", "lab_check": "We found no usable measurement of the resistance of a boundary or fault in such a compound. On elemental metals' clean boundaries this method missed its lab check, as in earlier studies, since real polycrystals resisted up to several times as much.", "results": {"r²SCAN": {"specific_resistance_fOhm_m2": 0.822, "conductance_per_fOhm_m2": 0.5512, "perfect_crystal's_ballistic_conductance_per_fOhm_m2": 1.01, "percent_of_channels_reflected": 45.3, "program's_estimate_of_the_k_sum's_error_in_the_conductance_percent": 0.7}, "PBEsol": {"specific_resistance_fOhm_m2": 0.783, "conductance_per_fOhm_m2": 0.5649, "perfect_crystal's_ballistic_conductance_per_fOhm_m2": 1.01, "percent_of_channels_reflected": 44.2, "program's_estimate_of_the_k_sum's_error_in_the_conductance_percent": 0.7}, "LAK": {"specific_resistance_fOhm_m2": 0.87, "conductance_per_fOhm_m2": 0.5362, "perfect_crystal's_ballistic_conductance_per_fOhm_m2": 1.0, "percent_of_channels_reflected": 46.6, "program's_estimate_of_the_k_sum's_error_in_the_conductance_percent": 0.7}}, "range_across_methods_as_percent_of_their_mean": 10.5, "resistivity_that_one_such_boundary_across_a_line_every_10_nm_would_add_uOhm_cm": {"r²SCAN": 8.22, "PBEsol": 7.83, "LAK": 8.7}, "copper_calculated_likewise": {"boundary": "Σ5 (210)[001] symmetric tilt boundary", "specific_resistance_fOhm_m2": {"r²SCAN": 0.142, "PBEsol": 0.14, "LAK": 0.146}, "this_boundary's_over_that": {"r²SCAN": 5.8, "PBEsol": 5.6, "LAK": 6.0}}, "the_boundary": {"about": "In r²SCAN, for the clean boundary in the periodic bicrystal. A bond joins unlike atoms within 3.1 Å. An atom is disturbed if its neighbours lie, as a root mean square, over a tenth of the shortest bond from their places in either grain.", "lattice_constants_A": [2.864, 2.864, 2.864], "energy_J_m2": 1.342, "excess_volume_A3_per_A2": 0.38, "repeat's_area_A2": 44.2, "the_boundary's_plane_is": "no mirror or glide plane", "disturbed_atoms_per_nm2": 40.8, "net_bonds_missing_per_nm2": 18.1, "shortest_distances_A": {"bicrystal": {"Al–Al": 2.54, "Al–Ni": 2.35, "Ni–Ni": 2.36}, "bulk": {"Al–Al": 2.86, "Al–Ni": 2.48, "Ni–Ni": 2.86}}}, "its_electrons": {"method": "r²SCAN", "percent_reflected_at_0.15_eV_below_the_Fermi_level_at_it_and_0.15_eV_above": [44, 45, 48]}, "structure": {"repeat_in_the_plane_A": [[2.8638, 0.0, 0.0], [0.0, 15.4218, 0.0]], "lower_crystal": {"fills_the_heights_below_A": 0.553, "vectors_A": [[2.8638, 0.0, 0.0], [0.0, 15.4218, 0.0], [0.0, 6.3814, 0.5318]], "atoms_A": [["Ni", 0.0, 1.559, 6.535], ["Al", 1.432, 0.762, 8.397]]}, "atoms_between_A": [["Ni", 0.0, 8.475, 0.663], ["Al", 1.432, 3.945, 0.947], ["Ni", 0.0, 14.838, 1.216], ["Al", 1.432, 10.331, 1.483], ["Ni", 0.0, 5.812, 1.728], ["Al", 1.432, 1.276, 2.016], ["Ni", 0.0, 12.176, 2.286], ["Al", 1.432, 7.68, 2.523], ["Ni", 0.0, 3.141, 2.802], ["Al", 1.432, 14.034, 3.092], ["Ni", 0.0, 9.53, 3.334], ["Al", 1.432, 5.014, 3.579], ["Ni", 0.0, 0.476, 3.883], ["Al", 1.432, 11.375, 4.171], ["Ni", 0.0, 6.883, 4.359], ["Al", 1.432, 2.343, 4.658], ["Ni", 0.0, 13.231, 4.97], ["Al", 1.432, 8.739, 5.201], ["Ni", 0.0, 4.225, 5.426], ["Al", 1.432, 15.093, 5.743], ["Ni", 0.0, 10.567, 6.071], ["Al", 1.432, 6.101, 6.21], ["Ni", 0.0, 1.546, 6.529], ["Al", 1.432, 12.425, 6.838], ["Ni", 0.0, 7.951, 7.063], ["Al", 1.432, 3.425, 7.264], ["Ni", 0.0, 14.288, 7.619], ["Al", 1.432, 9.765, 7.953], ["Ni", 0.0, 5.312, 8.035], ["Al", 1.432, 0.713, 8.369], ["Ni", 0.0, 11.624, 8.724], ["Al", 1.432, 7.155, 8.907], ["Ni", 0.0, 2.591, 9.092], ["Al", 1.432, 13.483, 9.491], ["Al", 1.432, 4.472, 9.852], ["Ni", 0.0, 8.934, 9.888], ["Ni", 0.0, 15.32, 10.261], ["Al", 1.432, 10.845, 10.597], ["Ni", 0.0, 6.359, 10.715], ["Al", 1.432, 1.778, 10.929], ["Ni", 0.0, 12.71, 11.295], ["Ni", 0.0, 3.59, 11.659], ["Al", 1.432, 8.142, 11.892], ["Al", 1.432, 14.796, 12.266], ["Ni", 0.0, 10.066, 12.366], ["Al", 1.432, 5.429, 12.384], ["Ni", 0.0, 13.371, 13.564], ["Al", 1.432, 2.63, 13.559], ["Ni", 0.0, 6.955, 13.724], ["Al", 1.432, 11.425, 13.852], ["Ni", 0.0, 0.621, 14.186], ["Ni", 0.0, 9.548, 14.806], ["Al", 1.432, 5.135, 14.902], ["Al", 1.432, 14.218, 15.213], ["Ni", 0.0, 3.214, 15.524], ["Al", 1.432, 7.747, 15.635], ["Ni", 0.0, 12.238, 15.868], ["Al", 1.432, 1.356, 16.171], ["Al", 1.432, 10.394, 16.628], ["Ni", 0.0, 5.946, 16.653], ["Ni", 0.0, 14.956, 17.065], ["Al", 1.432, 4.038, 17.381], ["Ni", 0.0, 8.575, 17.497], ["Al", 1.432, 13.054, 17.765], ["Ni", 0.0, 2.156, 18.08], ["Al", 1.432, 6.744, 18.429], ["Ni", 0.0, 11.194, 18.505], ["Al", 1.432, 0.306, 18.897], ["Ni", 0.0, 4.855, 19.222], ["Al", 1.432, 9.368, 19.384], ["Ni", 0.0, 13.853, 19.648], ["Al", 1.432, 2.969, 19.96], ["Ni", 0.0, 7.529, 20.264], ["Al", 1.432, 11.989, 20.423], ["Ni", 0.0, 1.113, 20.736], ["Al", 1.432, 5.651, 21.058], ["Ni", 0.0, 10.144, 21.265], ["Al", 1.432, 14.654, 21.525], ["Ni", 0.0, 3.767, 21.809], ["Al", 1.432, 8.301, 22.105], ["Ni", 0.0, 12.784, 22.306], ["Al", 1.432, 1.896, 22.608], ["Ni", 0.0, 6.43, 22.913], ["Al", 1.432, 10.94, 23.128], ["Ni", 0.0, 0.027, 23.398], ["Al", 1.432, 4.554, 23.678], ["Ni", 0.0, 9.087, 23.965], ["Al", 1.432, 13.591, 24.185], ["Ni", 0.0, 2.692, 24.474], ["Al", 1.432, 7.22, 24.75], ["Ni", 0.0, 11.735, 24.995], ["Al", 1.432, 0.829, 25.259], ["Ni", 0.0, 5.353, 25.54], ["Al", 1.432, 9.882, 25.808]], "upper_crystal": {"fills_the_heights_above_A": 25.93, "vectors_A": [[-2.8638, 0.0, 0.0], [0.0, -15.4218, 0.0], [0.0, -6.3814, 0.5318]], "atoms_A": [["Ni", 0.0, 13.863, 19.682], ["Al", -1.432, 14.66, 21.543]]}}, "run_times": ["r²SCAN relaxation between two leads, in our DFT code (146 atoms): 14 s on one H200.", "r²SCAN transmission in our DFT code (206 atoms): 313 s on one H200.", "PBEsol transmission in our DFT code (206 atoms): 244 s on one H200.", "LAK transmission in our DFT code (206 atoms): 492 s on one H200."]}